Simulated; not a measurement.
{"formula": "AgHg2PO4", "space_group": "Pbam", "property": "band gap under pressure", "method": {"name": "r²SCAN, from cells of slightly less and more volume with the shape and atoms relaxed, at 0 K", "program": "dft", "known_error": "In our tests of r²SCAN on nine mostly stiff crystals without moments, the gap's dE/d ln V was on average 1.0 eV from the measured one and its dE/dP 7 meV per GPa, though a soft crystal's error per GPa can be many times that."}, "notes": ["The slopes leave out spin–orbit coupling, which can change them.", "The remaining notes are on the crystal's structure and ground state.", "r²SCAN puts Cu's and Ag's filled d levels too high, so such a compound's gap is typically 0.8 to 1.5 eV too narrow, and can close."], "caution": "Some of these results are doubtful; see the notes after them.", "structure": {"cell": {"a": 8.658, "b": 9.295, "c": 6.216}, "sites": [["Ag", "4g", 0.0292, 0.1492, 0], ["Hg", "8i", 0.247, 0.9687, 0.2119], ["P", "4h", 0.0429, 0.7147, 0.5], ["O", "4h", 0.119, 0.8653, 0.5], ["O", "4h", 0.1692, 0.595, 0.5], ["O", "8i", 0.0513, 0.301, 0.2912]], "relaxed_in": "r²SCAN", "starting_structure": "a measured one from the Crystallography Open Database"}, "values": {"gap_slope_with_pressure_meV_per_GPa": 6.8, "gap_slope_with_log_volume_eV": -0.43, "least_direct_gap_slope_with_log_volume_eV": -0.43, "hydrostatic_bulk_modulus_GPa": 62.5}, "ground_state": {"method": "r²SCAN", "program": "dft", "energy_above_hull_meV_per_atom": 0, "band_gap_eV": 1.64, "band_gap_with_spin_orbit_eV": 1.66, "magnetic_order": "none"}, "notes_on_the_results": {"notes": ["With 2% less and more volume (steps of 0.02 in ln V), and the shape and atoms relaxed, the pressure changes by +1.30 and −1.20 GPa, which is a bulk modulus of 62.5 GPa. Each 1% of volume changes a by 0.56%, b by 0.43% and c by 0.01%.", "The r²SCAN gap changes by +8 meV when squeezed and by −9 meV when stretched, so dE/d ln V is −0.43 eV and dE/dP is 6.8 meV per GPa.", "The gap stays direct, so the least direct gap has nearly the same slope.", "A slope of under 1 eV in the volume is within the method's error, so even its sign is unsure."]}, "run_times": {"this_property": ["r²SCAN relaxation in a fixed cell, 6 runs (32 atoms, 72 k-points): from 21 s (3 steps) to 80 s (6 steps) on 16 vCPUs, summing to 5.0 min.", "r²SCAN single point with band energies, 3 runs (32 atoms, 24 k-points): from 18 s to 36 s (both of those: bands at 47 k-points) on 16 vCPUs, summing to 84 s.", "Together these used 1.7 vCPU-hours."]}}